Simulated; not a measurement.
{"formula": "Nb6Cr5Mn", "space_group": "Immm", "property": "Bader charges", "method": {"name": "r²SCAN, with Bader's analysis of the density", "program": "our DFT code", "known_error": "In our tests on over 100 crystals, our DFT code's and VASP's mean charges of an element differed by 0.01 e in the median, and by about 0.3 e at most, in perchlorates, where our DFT code's match a calculation with all the electrons."}, "notes": ["A Bader charge is not an oxidation state: in a salt it's usually smaller, and in an alloy it also counts how the atoms share the space.", "Our own script averages the atoms' charges, and gives any maximum of the density on a bond between two like atoms of a non-metal or metalloid to those atoms.", "Electrons between the atoms, as in an electride, count as an atom's unless the density has a maximum there.", "The remaining notes are on the crystal's structure and ground state.", "r²SCAN puts the magnetic metals Cr, Fe and Co too low in energy beside many of their compounds, so one that has been made can seem unstable, most of all where that element is among its competing phases.", "r²SCAN can give a metal moments that are too large, or that the real one lacks, and can choose the wrong order."], "values": {"mean_charges_e": {"Nb": 0.41, "Cr": -0.33, "Mn": -0.77}, "mean_basin_volumes_Å3": {"Nb": 15.6, "Cr": 13.9, "Mn": 14.9}}, "structure": {"cell": {"a": 4.378, "b": 6.194, "c": 13.115}, "sites": [["Nb", "4g", 0, 0.2517, 0], ["Nb", "8l", 0, 0.2491, 0.3342], ["Cr", "2b", 0, 0.5, 0.5], ["Cr", "4i", 0, 0, 0.1664], ["Cr", "4j", 0.5, 0, 0.3329], ["Mn", "2c", 0.5, 0.5, 0]], "relaxed_in": "r²SCAN", "starting_structure": "a guess, made by putting other elements into a known structure and scaling its cell"}, "ground_state": {"method": "r²SCAN", "program": "our DFT code", "energy_above_hull_meV_per_atom": 147, "magnetic_order": "ferromagnetic"}, "run_times": {"this_property": ["Our DFT code, r²SCAN single point with Bader charges (12 atoms, 480 k-points, spin-polarised): 53 s on 16 vCPUs (AMD EPYC)."]}}